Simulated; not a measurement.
{"formula": "NbFeIrAl", "space_group": "F-43m", "property": "relaxed structure and formation energy", "method": {"name": "r²SCAN", "program": "dft", "known_error": "On magnetic metals in our tests, it missed measured formation enthalpies by 0.08 eV per atom and volumes by 2% on average. Its competing phases and elements may have used any of our builds. Put on one zero, their energies agreed within 0.13 meV per atom in nine of ten, but about one magnetic run in fifty ended in another state."}, "notes": ["A learned potential took the relaxation's first steps, and DFT finished it. No distortion of lower symmetry was looked for, except any that an order of spins or orbitals brings, so the crystal may be unstable against one.", "The values with spin–orbit coupling rest on a further run, with no atom moved and the spins started along c. All the others leave it out.", "The hull is built from a list of measured and predicted phases of these elements, in the same method. Most of those were relaxed by a learned potential and then loosely by DFT, which in a few left the potential's cell as it was.", "In our tests the cohesive energies of 22 transition metals missed by 0.4 eV per atom on average, and a compound carries its elements' errors in proportion.", "The states at the Fermi level are averaged over about 0.1 eV.", "Our list of phases has no other structure of this formula, so none was compared.", "r²SCAN puts the magnetic metals Cr, Fe and Co too low in energy beside many of their compounds, so one that has been made can seem unstable, most of all where that element is among its competing phases. In our tests, the formation energies of CoSb, Co₂P, Zr₂Co, HfCo₂, FeGe, FeSi and Cr₃Si lay about 0.1 to 0.2 eV per atom above measured ones, but those of Pt's alloys with Cr or Fe (CrPt₃, FePt, FePt₃ and Fe₃Pt) lay about as far below.", "r²SCAN can give a metal moments that are too large, or that the real one lacks, and can choose the wrong order."], "caution": "Some of these results are doubtful; see the notes after them.", "values": {"formation_energy_eV_per_atom": -0.564, "energy_above_hull_meV_per_atom": 18, "cohesive_energy_eV_per_atom": 6.02, "band_gap_eV": 0.0, "states_at_fermi_level_per_eV_per_atom": 0.3, "unenhanced_sommerfeld_coefficient_mJ_per_K2_per_mol_of_atoms": 0.71, "density_g_per_cm3": 10.62, "volume_Å3_per_atom": 14.38, "magnetic_order": "antiferromagnetic", "kind_of_order_is_decided_in_this_method": true, "net_moment_μB_per_formula_unit": 0.0, "formation_energy_with_spin_orbit_eV_per_atom": -0.561, "band_gap_with_spin_orbit_eV": 0.0, "states_at_fermi_level_with_spin_orbit_per_eV_per_atom": 0.31, "dimensions_of_bonding": 3, "is_polar": false, "nearest_neighbours_Å": {"Fe–Al": 2.65, "Nb–Fe": 2.65, "Nb–Ir": 2.65}, "neighbours": {"Nb": "4 Fe at 2.65 Å, 4 Ir at 2.65 Å and 6 Al at 3.06 Å", "Fe": "4 Nb at 2.65 Å, 4 Al at 2.65 Å and 6 Ir at 3.06 Å", "Ir": "4 Nb at 2.65 Å, 4 Al at 2.65 Å and 6 Fe at 3.06 Å", "Al": "4 Fe at 2.65 Å, 4 Ir at 2.65 Å and 6 Nb at 3.06 Å"}, "lowest_mixture_of_other_formulas": [{"formula": "NbIr4Al3", "space_group": "P4/mmm", "share_of_atoms": 0.333, "formation_energy_eV_per_atom": -0.974, "structure_is_by_analogy": true}, {"formula": "Nb2IrAl3", "space_group": "P6_3/mmc", "share_of_atoms": 0.25, "formation_energy_eV_per_atom": -0.703, "structure_is_from": "the Materials Project"}, {"formula": "Fe", "share_of_atoms": 0.25}, {"formula": "Nb3Ir", "space_group": "Pm-3n", "share_of_atoms": 0.167, "formation_energy_eV_per_atom": -0.487, "structure_is_from": "the Materials Project"}], "energy_above_that_mixture_meV_per_atom": 18}, "structure": {"cell": {"a": 6.127}, "sites": [["Nb", "4a", 0, 0, 0], ["Fe", "4c", 0.25, 0.25, 0.25], ["Ir", "4d", 0.75, 0.75, 0.75], ["Al", "4b", 0.5, 0.5, 0.5]], "relaxed_in": "r²SCAN", "before_relaxation": {"source": "a calculated one from the Open Quantum Materials Database", "space_group": "F-43m", "cell": {"a": 6.128}, "sites": [["Nb", "4a", 0, 0, 0], ["Fe", "4c", 0.25, 0.25, 0.25], ["Ir", "4d", 0.75, 0.75, 0.75], ["Al", "4b", 0.5, 0.5, 0.5]]}}, "notes_on_the_results": {"notes": ["The formation energy is relative to bcc Nb, ferromagnetic bcc Fe, fcc Ir and fcc Al.", "In its magnetic order, a distortion strains the crystal by up to 0.8%, which is averaged out in the structure that is given."]}, "run_times": {"relaxation_and_ground_state": ["The learned potential PET-OMat, first guess at the structure, which DFT may not use (4 atoms): 19 s on 4 vCPUs (Intel Xeon).", "r²SCAN single point, 11 runs: from 4 s (4 atoms, 9×9×9 k-mesh, light settings) to 41 s (8 atoms, 768 k-points, spin-polarised) on 4 vCPUs (AMD EPYC), summing to 2.6 min.", "r²SCAN single point (16 atoms, 256 k-points, spin-polarised, light settings): 26 s on 16 vCPUs (Intel Xeon).", "r²SCAN relaxation, 3 runs (4 atoms, spin-polarised): from 7 s (9×9×9 k-mesh, 4 steps) to 14 s (8×8×8 k-mesh, 6 steps) on 4 vCPUs (AMD EPYC), summing to 33 s.", "r²SCAN relaxation, 5 runs (spin-polarised): from 7 s (4 atoms, 16×16×16 k-mesh, 4 steps) to 30 s (16 atoms, 200 k-points, 5 steps) on 16 vCPUs, summing to 72 s.", "r²SCAN single point, 2 runs (4 atoms, spin-polarised, light settings): 11 s (9×9×9 k-mesh) and 12 s (864 k-points) on 4 vCPUs (AMD EPYC).", "r²SCAN single point with band energies (8 atoms, 768 k-points, bands at 186 k-points, spin-polarised): 21 s on 16 vCPUs (AMD EPYC).", "r²SCAN single point with density of states (8 atoms, 245 k-points, 1,960-point k-mesh for the density of states, spin-polarised): 23 s on 16 vCPUs (Intel Xeon).", "r²SCAN+SOC single point with density of states (8 atoms, 245 k-points, 1,960-point k-mesh for the density of states): 19 s on 16 vCPUs (AMD EPYC).", "Together these used 58 vCPU-minutes."]}}